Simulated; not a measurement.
{"formula": "ZrPdSi", "space_group": "Pnma", "property": "optical response and colour of a metal", "method": {"name": "r²SCAN", "program": "dft", "known_error": "In our tests on 21 metals, its reflectance near 633 nm missed the measured one by 4 percentage points in the median, but by 19 to 28 in copper, TiN and AuAl₂, and in an earlier test by 38 in VN."}, "notes": ["The spectrum is that of independent particles, without local fields or spin–orbit coupling. The free electrons' damping isn't calculated, but taken as 0.1 eV. The transitions between bands are smeared by 0.1 eV, and their lifetimes, which would smooth peaks and dips, are left out.", "A reflectance is a flat surface's at normal incidence, and the colour is that of its mirror reflection in daylight. They and ε are means over polarisations. The film is free-standing and has that mean ε, and the sunlight is AM1.5G. The sphere is far smaller than the wavelength, and a value for a range is a mean over photon energy."], "caution": "Some of these results are doubtful; see the notes after them.", "values": {"unscreened_plasma_energy_of_free_electrons_eV": null, "polarisation_of_plasmon_and_onset": "none, as they are those of the mean ε", "lowest_plasmon_eV": null, "interband_onset_eV": null, "reflectance_percent": {"450 nm": 48, "550 nm": 49, "633 nm": 56, "650 nm": 57}, "permittivity_at_633_nm": {"ε1": 1.8, "ε2": 24}, "interband_ε2": {"0.5 eV": 27, "0.75 eV": 29, "1 eV": 33, "1.25 eV": 37, "1.5 eV": 30, "2 eV": 23, "3 eV": 15, "5 eV": 8.3}, "colour_CIELAB": {"L*": 76, "a*": 3, "b*": 2, "C*": 3}, "sunlight_absorbed_by_an_opaque_piece_percent": 46, "daylight_through_a_10_nm_film_percent": 23, "width_of_hyperbolic_range_eV": 0.0, "absorption_of_a_small_sphere_in_water_um2_per_um3": {"400 to 700 nm": 13, "700 to 1350 nm": 3.4}, "mean_interband_ε2_from_800_to_2500_nm": 32}, "structure": {"cell": {"a": 6.637, "b": 3.898, "c": 7.614}, "sites": [["Zr", "4c", 0.026, 0.25, 0.1807], ["Pd", "4c", 0.1427, 0.25, 0.5616], ["Si", "4c", 0.2613, 0.25, 0.8774]], "relaxed_in": "r²SCAN", "starting_structure": "a calculated one from the Materials Project"}, "ground_state": {"method": "r²SCAN", "program": "dft", "energy_above_hull_meV_per_atom": 0, "magnetic_order": "none"}, "notes_on_the_results": {"notes": ["In this method it is a semimetal, whose few free carriers depend on how the Fermi level is smeared. Their plasma energy comes out about 1.1 eV (1.0 along a, 1.3 along b and 1.1 along c), which is too rough to count as a value, and the plasmon gets none either.", "Up to 8 eV, the mean ε₂ of the transitions between bands has a local peak of 38 at 1.2 eV. It is already over 1 at 0.3 eV, the lowest energy that is looked at, so no onset is given.", "At 633 nm, by axis, ε is −2.7 + 15i along a, 1.1 + 24i along b and 7.2 + 33i along c. Depending on the polarisation, it reflects 53% along a, 56% along b and 58% along c, a contrast of 5 points.", "The absorption of a small sphere of it in water has no strong, clear peak between 0.5 and 5 eV, but rises to 50 μm² per μm³ by 5 eV. The sphere's plasmon needs ε₁ near −3.5 and a small ε₂.", "From 2.83 eV to 6.59 eV, ε₁ is negative for one polarisation and positive for another, and that is the widest of several such stretches. But to count as hyperbolic it has to be larger in size than ε₂ in both, and no such range is 0.05 eV wide. Within that stretch it comes nearest at 3.96 eV, where ε is 2.9 + 12i along a, 0.45 + 9.5i along b and −2.3 + 9.8i along c."]}, "run_times": {"this_property": ["r²SCAN single point with independent-particle optics (12 atoms, 320 k-points, 99 empty bands): 29 min on 4 vCPUs (AMD EPYC)."]}}